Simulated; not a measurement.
{"formula": "C20H20N4", "space_group": "P-1", "property": "Bader charges", "method": {"name": "r²SCAN+rVV10, with Bader's analysis of the density", "program": "our DFT code", "known_error": "In our tests on over 100 crystals, our DFT code's and VASP's mean charges of an element differed by 0.01 e in the median, and by about 0.3 e at most, in perchlorates, where our DFT code's match a calculation with all the electrons."}, "notes": ["Sites are numbered by element in the order of the structure's list, and are given only where an element's atoms differ by 0.05 e or more.", "A Bader charge is not an oxidation state: in a salt it's usually smaller, and in an alloy it also counts how the atoms share the space.", "Our own script averages the atoms' charges, and gives any maximum of the density on a bond between two like atoms of a non-metal or metalloid to those atoms.", "The remaining notes are on the crystal's structure and ground state.", "In a crystal of molecules, the gap in r²SCAN+rVV10 was typically 35 to 45% narrower than by G₀W₀ in our tests."], "values": {"mean_charges_e": {"C": 0.19, "H": 0.04, "N": -1.18}, "charges_of_unlike_sites_e": {"C1": 0.08, "C2": 0.01, "C3": -0.04, "C4": -0.01, "C5": 0.91, "C6": -0.02, "C7": 0.35, "C8": -0.03, "C9": 0.35, "C10": 0.34, "H1": 0.02, "H2": 0.01, "H3": 0.08, "H4": -0.01, "H5": 0.08, "H6": 0.03, "H7": 0.05, "H8": 0.08, "H9": 0.06, "H10": 0.01, "N1": -1.29, "N2": -1.07}, "mean_basin_volumes_Å3": {"C": 9.5, "H": 6.7, "N": 17.9}}, "structure": {"cell": {"a": 6.037, "b": 7.04, "c": 9.964, "alpha": 79.33, "beta": 75.23, "gamma": 79.34}, "sites": [["C", "2i", 0.0651, 0.2218, 0.0478], ["C", "2i", 0.1024, 0.2251, 0.7996], ["C", "2i", 0.135, 0.7136, 0.1811], ["C", "2i", 0.1733, 0.7138, 0.9339], ["C", "2i", 0.1702, 0.1825, 0.1645], ["C", "2i", 0.2013, 0.1913, 0.9151], ["C", "2i", 0.2569, 0.1963, 0.6583], ["C", "2i", 0.2707, 0.6836, 0.049], ["C", "2i", 0.2646, 0.5362, 0.5651], ["C", "2i", 0.4122, 0.6986, 0.5134], ["H", "2i", 0.1251, 0.5739, 0.6543], ["H", "2i", 0.1522, 0.1889, 0.5837], ["H", "2i", 0.2173, 0.6903, 0.2691], ["H", "2i", 0.1832, 0.5209, 0.4809], ["H", "2i", 0.2793, 0.6908, 0.831], ["H", "2i", 0.3061, 0.8345, 0.4804], ["H", "2i", 0.373, 0.0579, 0.6677], ["H", "2i", 0.3849, 0.1385, 0.9016], ["H", "2i", 0.4549, 0.6368, 0.0363], ["H", "2i", 0.4847, 0.7227, 0.5992], ["N", "2i", 0.2577, 0.149, 0.2588], ["N", "2i", 0.4023, 0.3514, 0.6065]], "relaxed_in": "r²SCAN+rVV10", "starting_structure": "a measured one from the Crystallography Open Database"}, "ground_state": {"method": "r²SCAN+rVV10", "program": "our DFT code", "energy_above_hull_meV_per_atom": 204, "magnetic_order": "none"}, "run_times": {"this_property": ["Our DFT code, r²SCAN+rVV10 single point with Bader charges (44 atoms, 96 k-points): 23 s on 16 vCPUs (Intel Xeon)."]}}